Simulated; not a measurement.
{"formula": "SrFeAl11", "space_group": "C2/m", "property": "orbital make-up of the electronic states", "method": {"name": "r²SCAN, with Löwdin's projections of the states", "program": "our DFT code", "known_error": "In our tests on 61 crystals, our DFT code and VASP agreed within 0.05 eV on a centre and 1 point on a share nine times in ten, but another choice of orbitals often changes a share by 10 to 60% of itself, and typically moves a centre by 0.1 eV, or by 0.3 for an early metal's d and 0.7 for a metal's p."}, "notes": ["Our DFT code projects the states on free atoms' orbitals, made orthogonal by Löwdin's method, and our own script averages over energy, so counts and shares are approximate.", "A shell's centre is the mean energy of the middle 80% of its filled states, over all its element's atoms, and its marks are the means around their 10% and 90% points. Its count includes its share of the bonds, so a formally empty shell has one too.", "Energies are from the Fermi level, and states are counted down to −12 eV, or −17 for Al 3p. A shell may have gaps between its marks, so its centre is a mean and needn't be a level. Weight in a distant band can pull a mark far out, and the centre too.", "Densities of states are of both spins, and are converged to about 5%, except beside narrow peaks and in dips. Those at the Fermi level are averaged over about 0.1 eV, so beside a steep edge they take in its tail.", "The rest of the states lies in shells that aren't named, such as most elements' outer s, or in no orbital, as between the atoms. Most metals' empty p shells aren't projected on, so their neighbours' counts and shares take in part of that weight.", "The empty d shell of Sr is projected on for the shares, and not for the counts.", "The d shell of Sr is wide enough to take in part of the neighbours' states, so its weight at the Fermi level can be too high.", "The remaining notes are on the crystal's structure and ground state.", "r²SCAN puts the magnetic metals Cr, Fe and Co too low in energy beside many of their compounds, so one that has been made can seem unstable, most of all where that element is among its competing phases.", "r²SCAN can give a metal moments that are too large, or that the real one lacks, and can choose the wrong order."], "structure": {"cell": {"a": 5.189, "b": 12.771, "c": 7.167, "beta": 110.03}, "sites": [["Sr", "2a", 0, 0, 0], ["Fe", "2d", 0, 0.5, 0.5], ["Al", "2c", 0, 0, 0.5], ["Al", "4e", 0.25, 0.25, 0], ["Al", "8j", 0.1082, 0.3894, 0.2367], ["Al", "8j", 0.1887, 0.1738, 0.3613]], "relaxed_in": "r²SCAN", "starting_structure": "a calculated one from the Alexandria database"}, "values": {"filled_shells": {"Fe 3d": {"electrons_per_atom": 7.0, "centre_eV": -2.26, "lower_mark_eV": -4.0, "upper_mark_eV": -0.6}, "Al 3p": {"electrons_per_atom": 2.2, "centre_eV": -4.1, "lower_mark_eV": -8.5, "upper_mark_eV": -0.9}}, "states_at_the_fermi_level_per_eV_per_atom": 0.38, "mean_states_per_eV_per_atom_in_ranges_from_the_fermi_level": {"−1.5 to 0 eV": 0.42, "−0.3 to 0 eV": 0.36, "0 to 0.3 eV": 0.39, "0 to 1.5 eV": 0.45}, "shares_at_the_fermi_level_percent": {"Al 3p": 49, "Fe 3d": 19, "Sr 4d": 7, "the rest": 26}, "states_at_the_fermi_level_per_eV_per_atom_of_its_element": {"Sr 4d": 0.34, "Fe 3d": 0.93, "Al 3p": 0.22}}, "ground_state": {"method": "r²SCAN", "program": "our DFT code", "energy_above_hull_meV_per_atom": 59, "magnetic_order": "antiferromagnetic"}, "notes_on_the_results": {"notes": ["Within 1.5 eV of the Fermi level the density of states, per eV and atom and averaged over about 0.1 eV, is highest (0.50) at +1.25 eV. Within 1.5 eV of the Fermi level it is lowest (0.36) at −0.10 eV."]}, "run_times": {"this_property": ["Our DFT code, r²SCAN single point with density of states, 2 runs (26 atoms, 112 k-points, 637-point k-mesh for the density of states, spin-polarised): 69 to 82 s each on 16 vCPUs (AMD EPYC).", "Of these, the runs added for the analysis of the shells (methods run: r²SCAN) used 22 vCPU-minutes.", "Of these, the runs added for the analysis of the Fermi level (methods run: r²SCAN) used 18 vCPU-minutes.", "A calculation may also rest on runs that weren't added for it."]}}